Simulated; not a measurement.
{"formula": "PuAs", "space_group": "Fm-3m", "property": "Bader charges", "method": {"name": "r²SCAN+rVV10, with Bader's analysis of the density", "program": "our DFT code", "known_error": "In our tests on over 100 crystals, our DFT code's and VASP's mean charges of an element differed by 0.01 e in the median, and by about 0.3 e at most, in perchlorates, where our DFT code's match a calculation with all the electrons."}, "notes": ["A Bader charge is not an oxidation state: in a salt it's usually smaller, and in an alloy it also counts how the atoms share the space.", "Our own script averages the atoms' charges, and gives any maximum of the density on a bond between two like atoms of a non-metal or metalloid to those atoms.", "Electrons between the atoms, as in an electride, count as an atom's unless the density has a maximum there.", "The values leave out spin–orbit coupling.", "The remaining notes are on the crystal's structure and ground state.", "A partly filled 5f shell has several states in r²SCAN, and a calculation can end in one that is up to 0.1 eV per atom above the lowest, with another gap and another ranking of the magnetic orders. In our tests, r²SCAN's volumes for metals with moments on plutonium ran from 6% too small to 10% too large.", "The ground state's moments on plutonium are the spins alone, without the orbital moments that spin–orbit coupling brings. The real moments on plutonium, and their order, may be quite different, and in many such metals they vanish.", "DFT can miss strong correlation in the 5f bands of plutonium, so the real states at the Fermi level may be quite different.", "r²SCAN+rVV10 can give a metal moments that are too large, or that the real one lacks, and can choose the wrong order."], "caution": "The crystal's structure or ground state is in some doubt; see the notes after the results.", "structure": {"cell": {"a": 5.924}, "sites": [["Pu", "4a", 0, 0, 0], ["As", "4b", 0.5, 0.5, 0.5]], "relaxed_in": "r²SCAN+rVV10", "starting_structure": "a calculated one from the Materials Project"}, "values": {"mean_charges_e": {"Pu": 1.54, "As": -1.54}, "mean_basin_volumes_Å3": {"Pu": 21.9, "As": 30.1}}, "ground_state": {"method": "r²SCAN+rVV10", "program": "our DFT code", "energy_above_hull_meV_per_atom": 0, "magnetic_order": "antiferromagnetic"}, "notes_on_the_results": {"notes": ["The remaining notes are on the crystal's structure and ground state.", "In its magnetic order, a distortion strains the crystal by up to 0.2%, which is averaged out in the structure that is given."]}, "run_times": {"this_property": ["Our DFT code, r²SCAN+rVV10 single point with Bader charges (8 atoms, 1,024 k-points, spin-polarised): 44 s on 16 vCPUs (AMD EPYC)."]}}